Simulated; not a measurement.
{"formula": "ScZr3N", "space_group": "Pm-3m", "property": "surface energy and work function", "of": {"face": "(1 1 0)", "termination": "half a plane of Zr, with ScZrN at 1.61 Å beneath it as cut"}, "method": {"name": "r²SCAN on a slab", "program": "dft", "known_error": "In our r²SCAN tests, work functions were 0.2 eV too low on average and up to 0.7 (37 faces of 16 crystals), and five elements' mean surface energies within 21% of measurement; compounds' are untested."}, "notes": ["The surface stress is rough: in our test on one face of a metal, it went from 0.8 to 1.9 N/m with the mesh and the thickness.", "The cut leaves half of one plane on each side, and a face that ends in a whole plane can have very different values.", "The cut breaks 20.3 Sc–Zr (3.23 Å), 20.3 Zr–Zr (3.23 Å) and 6.8 Zr–N (2.28 Å) bonds per nm², for the two new faces together.", "The slab is bare and stoichiometric. A learned potential (PET-OMat) chose its cut and starting positions, from which r²SCAN relaxed it. A reconstruction may have been missed, and no other thickness was tried."], "values": {"surface_energy_J_per_m2": 1.94, "work_function_eV": 3.31, "tensile_surface_stress_averaged_over_directions_N_per_m": 1.1, "outer_atoms_move_out_from_slab_middle_A": {"Zr": -0.16}}, "structure": {"cell": {"a": 4.567}, "sites": [["Sc", "1a", 0, 0, 0], ["Zr", "3c", 0, 0.5, 0.5], ["N", "1b", 0.5, 0.5, 0.5]], "relaxed_in": "r²SCAN", "starting_structure": "a calculated one from the Alexandria database", "slab": {"atoms": 50, "thickness_A": 16.1, "surface_cell": {"a": 6.46, "b": 9.13, "gamma": 90.0}}}, "ground_state": {"method": "r²SCAN", "program": "dft", "energy_above_hull_meV_per_atom": 105, "magnetic_order": "none"}, "notes_on_the_results": {"notes": ["Another cut of this face gives 2.05 J/m², as the mean of its two sides.", "Another cut of this face gives 1.93 J/m²."]}, "run_times": {"this_property": ["The learned potential PET-OMat, first guess at the structure, which DFT may not use (5 atoms): 10 s on 4 vCPUs (AMD EPYC).", "The learned potential PET-OMat, screening and relaxations of candidate slabs, 3 runs (at most 112 atoms): from 36 s (1 face) to 2.6 min (7 faces) on 16 vCPUs, summing to 3.9 min.", "r²SCAN relaxation in a fixed cell (15 atoms, 64 k-points, cell with vacuum, 5 steps): 28 s on 4 vCPUs (Intel Xeon 6975P-C).", "r²SCAN relaxation in a fixed cell (60 atoms, 24 k-points, cell with vacuum, 8 steps): 8 s on one H100 GPU.", "r²SCAN single point, 3 runs: from 20 s (5 atoms, 2,160 k-points) to 1.8 min (10 atoms, 1,125 k-points) on 4 vCPUs, summing to 2.9 min.", "r²SCAN single point (60 atoms, 45 k-points, cell with vacuum): 2.5 min on 16 vCPUs (Intel Xeon).", "r²SCAN relaxation in a fixed cell, 4 runs (cell with vacuum): from 31 s (30 atoms, 36 k-points, 6 steps) to 2.1 min (50 atoms, 24 k-points, 7 steps) on 16 vCPUs (AMD EPYC), summing to 4.6 min.", "r²SCAN single point, 5 runs: from 21 s (10 atoms, 1,134 k-points) to 1.7 min (50 atoms, 54 k-points, cell with vacuum) on 16 vCPUs (AMD EPYC), summing to 4.5 min.", "r²SCAN single point, 2 runs (5 atoms): 26 s (2,025 k-points) and 29 s (2,268 k-points) on 4 vCPUs (AMD EPYC).", "Together these used 4.4 vCPU-hours and 8 s of an H100.", "These runs were for 6 cuts of its faces together."]}}